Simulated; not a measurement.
{"formula": "Cr2GeN", "space_group": "R-3m", "property": "orbital make-up of the electronic states", "method": {"name": "r²SCAN, with Löwdin's projections of the states", "program": "our DFT code", "known_error": "In our tests on 61 crystals, our DFT code and VASP agreed within 0.05 eV on a centre and 1 point on a share nine times in ten, but another choice of orbitals often changes a share by 10 to 60% of itself, and typically moves a centre by 0.1 eV, or by 0.3 for an early metal's d and 0.7 for a metal's p."}, "notes": ["Our DFT code projects the states on free atoms' orbitals, made orthogonal by Löwdin's method, and our own script averages over energy, so counts and shares are approximate.", "A shell's centre is the mean energy of the middle 80% of its filled states, over all its element's atoms, and its marks are the means around their 10% and 90% points. Its count includes its share of the bonds, so a formally empty shell has one too.", "What a shell has below the lowest energy that is counted, as in the 2s bands of N, O and F, is left out, so its count can be short.", "Energies are from the Fermi level, and states are counted down to −12 eV, or −17 for Ge 4s. A shell may have gaps between its marks, so its centre is a mean and needn't be a level. Weight in a distant band can pull a mark far out, and the centre too.", "Densities of states are of both spins, and are converged to about 5%, except beside narrow peaks and in dips. Those at the Fermi level are averaged over about 0.1 eV, so beside a steep edge they take in its tail.", "The rest of the states lies in shells that aren't named, such as most elements' outer s, or in no orbital, as between the atoms. Most metals' empty p shells aren't projected on, so their neighbours' counts and shares take in part of that weight.", "The remaining notes are on the crystal's structure and ground state.", "r²SCAN can give a metal moments that are too large, or that the real one lacks, and can choose the wrong order."], "caution": "The crystal's structure or ground state is in some doubt; see the notes after the results.", "values": {"filled_shells": {"Cr 3d": {"electrons_per_atom": 4.8, "centre_eV": -2.58, "lower_mark_eV": -6.1, "upper_mark_eV": -0.6}, "Ge 4s": {"electrons_per_atom": 1.4, "centre_eV": -9.04, "lower_mark_eV": -12.0, "upper_mark_eV": -4.3}, "Ge 4p": {"electrons_per_atom": 2.8, "centre_eV": -3.87, "lower_mark_eV": -8.5, "upper_mark_eV": -1.1}, "N 2p": {"electrons_per_atom": 4.2, "centre_eV": -5.67, "lower_mark_eV": -7.1, "upper_mark_eV": -2.6}}, "states_at_the_fermi_level_per_eV_per_atom": 0.48, "mean_states_per_eV_per_atom_in_ranges_from_the_fermi_level": {"−1.5 to 0 eV": 0.69, "−0.3 to 0 eV": 0.53, "0 to 0.3 eV": 0.41, "0 to 1.5 eV": 0.49}, "shares_at_the_fermi_level_percent": {"Cr 3d": 77, "Ge 4p": 12, "N 2p": 5, "Ge 4s": 2, "the rest": 4}, "states_at_the_fermi_level_per_eV_per_atom_of_its_element": {"Cr 3d": 0.75, "Ge 4s": 0.046, "Ge 4p": 0.22, "N 2p": 0.097}}, "structure": {"cell": {"a": 2.949, "c": 19.031}, "sites": [["Cr", "6c", 0, 0, 0.2259], ["Ge", "3a", 0, 0, 0], ["N", "3b", 0, 0, 0.5]], "relaxed_in": "r²SCAN", "starting_structure": "a calculated one from the Alexandria database"}, "ground_state": {"method": "r²SCAN", "program": "our DFT code", "energy_above_hull_meV_per_atom": 89, "magnetic_order": "antiferromagnetic"}, "notes_on_the_results": {"notes": ["Within 1.5 eV of the Fermi level the density of states, per eV and atom and averaged over about 0.1 eV, is highest (0.89) at −1.05 eV. It stays above half of that from −2.18 to +0.08 eV, which reaches beyond those 1.5 eV. Within 1.5 eV of the Fermi level it is lowest (0.35) at +1.05 eV.", "The remaining notes are on the crystal's structure and ground state.", "In its magnetic order, a distortion strains the crystal by up to 2.3% and shifts atoms by up to 0.02 Å, which is averaged out in the structure that is given."]}, "run_times": {"this_property": ["Our DFT code, r²SCAN single point with density of states (16 atoms, 252 k-points, 1,694-point k-mesh for the density of states, spin-polarised): 2.1 min on 16 vCPUs (AMD EPYC)."]}}